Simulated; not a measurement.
{"formula": "K3La2CeS6", "space_group": "C2/m", "property": "band gap", "method": {"name": "HSE06, without phonons or spin–orbit coupling", "program": "dft", "known_error": "We have no test on such magnets, and in our tests on 44 magnetic insulators of 3d metals HSE06 missed the measured gap by 0.7 eV on average."}, "notes": ["Coordinates of k are in the reciprocal axes of the conventional cell.", "The remaining notes are on the crystal's structure and ground state.", "r²SCAN leaves the 4f electron of trivalent Ce at the Fermi level, which can make an insulator a metal. A partly filled 4f shell has several states in r²SCAN, and a calculation can end in one that is up to 0.1 eV per atom above the lowest.", "r²SCAN+rVV10 can choose the wrong magnetic order, or give one to a crystal that really has none."], "caution": "The crystal's structure or ground state is in some doubt; see the notes after the results.", "structure": {"cell": {"a": 7.369, "b": 12.765, "c": 7.659, "beta": 108.71}, "sites": [["K", "2a", 0, 0, 0], ["K", "4g", 0, 0.3334, 0], ["La", "4h", 0, 0.1667, 0.5], ["Ce", "2d", 0, 0.5, 0.5], ["S", "4i", 0.24, 0, 0.7113], ["S", "8j", 0.2357, 0.3347, 0.7115]], "relaxed_in": "r²SCAN+rVV10", "starting_structure": "a calculated one from the Alexandria database"}, "values": {"band_gap_eV": 3.03, "gap_type": "direct", "valence_top_at": "zone-boundary point k = (0, 1, 0)", "conduction_bottom_at": "zone-boundary point k = (0, 1, 0)", "least_direct_gap_eV": 3.03}, "ground_state": {"method": "r²SCAN+rVV10", "program": "dft", "energy_above_hull_meV_per_atom": 0, "band_gap_eV": 0.89, "magnetic_order": "ferromagnetic", "kind_of_order_is_decided_in_this_method": false}, "notes_on_the_results": {"notes": ["Both edges belong to the majority spin.", "The remaining notes are on the crystal's structure and ground state.", "The magnetic order is undecided, since the lowest states are too close to rank with confidence. The spins lie 7.4 Å or more apart and hardly couple, so they would be paramagnetic at all but the lowest temperatures."]}, "run_times": {"this_property": ["HSE06 single point with band energies (12 atoms, 3×3×3 k-mesh, bands at 5 k-points, spin-polarised): 4.6 min on 16 vCPUs (AMD EPYC)."]}}